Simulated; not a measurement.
{"formula": "KNa2PbF8", "space_group": "P2/m", "property": "altermagnetism and spin splitting", "method": {"name": "r²SCAN", "program": "dft", "known_error": "Its classing of a given order agreed with a second analysis for all 137 antiferromagnets in our tests, so it is as sure as the calculated order and structure."}, "notes": ["The values leave out spin–orbit coupling.", "The remaining notes are on the crystal's structure and ground state.", "Where the moments lie on non-metals, the gap in r²SCAN can be far narrower than a hybrid functional's.", "r²SCAN can choose the wrong magnetic order, or give one to a crystal that really has none."], "values": {"is_altermagnet": false, "largest_spin_moment_within_a_sphere_μB": 0.48}, "structure": {"cell": {"a": 5.077, "b": 7.682, "c": 4.971, "beta": 90.89}, "sites": [["K", "1a", 0, 0, 0], ["Na", "2l", 0.5, 0.2737, 0.5], ["Pb", "1b", 0, 0.5, 0], ["F", "2m", 0.3126, 0, 0.4472], ["F", "2n", 0.2521, 0.5, 0.3335], ["F", "4o", 0.2236, 0.2981, 0.8458]], "relaxed_in": "r²SCAN", "starting_structure": "a calculated one from the Alexandria database"}, "ground_state": {"method": "r²SCAN", "program": "dft", "energy_above_hull_meV_per_atom": 22, "magnetic_order": "antiferromagnetic"}, "notes_on_the_results": {"notes": ["In the calculated order, spins are parallel out to 1.97 Å, and opposed in all of the F1–F1 pairs at 3.23 Å. An element's sites are numbered as they come in the structure. The real crystal's pattern can be another.", "It isn't an altermagnet, since a translation takes one spin's atoms to the other's, which makes the two spins' bands the same at every k-point. None of the orders that were searched is one."]}}